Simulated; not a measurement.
{"formula": "AgAuO2", "space_group": "P2_1/c", "property": "point defect", "of": {"defect": "N on O's site"}, "method": {"name": "r²SCAN supercell at one k-point, searched from several starting structures in PBEsol, corrected for its size, and set against HSE06's band edges", "program": "VASP 6.6.1, with our DFT code for the band edges and the permittivity, and pydefect 0.10.1 for the correction", "known_error": "Twenty-four acceptors' levels were 0.26 eV from measured ones on average, and mostly too deep; formation energies were 0.5 eV off for Schottky and Frenkel pairs, nearly all in halides, and a like calculation of neutral oxygen vacancies was 0.8 eV off."}, "notes": ["Charges from +1 to −1 were calculated, in a supercell of 64 atoms whose images lie 10.3 Å apart. There, at one mean-value k-point, away from Γ, VASP relaxed nine defect structures with PBEsol, and then, with r²SCAN, the best at each charge that the defect held. A relaxation stops, often at its first step in the second functional, once it is predicted to gain under 4 meV more in the first or 8 meV in the second, and that gain is counted. One that runs out of steps may have up to 50 meV left. The size correction (after Kumagai and Oba) uses a static permittivity of 8.6 to 17.8 by axis.", "Only the nearest neighbours are listed, so longer bonds may be left out.", "The remaining notes are on the crystal's structure and ground state.", "r²SCAN puts Cu's and Ag's filled d levels too high, so such a compound's gap is typically 0.8 to 1.5 eV too narrow, and can close."], "caution": "Some of these results are doubtful; see the notes after them.", "values": {"host_band_gap_eV": 1.81, "stable_charges": [0, -1], "transition_levels": [{"charges": "0/-1", "above_valence_band_eV": 1.36, "below_conduction_band_eV": 0.45}], "formation_energy_with_fermi_level_at_valence_band_top_eV": {"0": 3.57, "-1": 4.93}, "formation_energy_with_fermi_level_in_mid_gap_eV": 3.57, "growth_for_these_energies": {"chemical_potentials_from_elements_at_0_K_eV": {"N": -1.03, "O": -0.37}, "in_equilibrium_with": ["N₂ gas at 1000 K and 1 bar", "solid AgAu (structure by analogy)"]}, "unpaired_electrons": {"0": 1, "-1": 0}, "capture_of_a_carrier": {"charge_before": -1, "captures": "hole", "zero_phonon_line_eV": 1.36, "relaxation_energy_eV": 0.15, "mean_phonon_energy_meV": 36, "huang_rhys_factor": 4.0, "classical_barrier_to_nonradiative_capture_eV": 2.53, "emission_peak_if_radiative_eV": 1.21, "emission_width_at_300_K_eV": 0.22}}, "structure": {"cell": {"a": 5.663, "b": 3.852, "c": 5.478, "beta": 104.6}, "sites": [["Ag", "2a", 0, 0, 0], ["Au", "2d", 0.5, 0, 0.5], ["O", "4e", 0.3021, 0.2062, 0.7202]], "relaxed_in": "r²SCAN", "starting_structure": "a calculated one from the Materials Project"}, "ground_state": {"method": "r²SCAN", "program": "our DFT code", "energy_above_hull_meV_per_atom": 0, "magnetic_order": "none"}, "notes_on_the_results": {"notes": ["Aligned by the mean electrostatic potential, HSE06's valence-band top lies 0.76 eV below r²SCAN's, and its conduction-band bottom 0.30 eV above r²SCAN's, whose gap is 0.76 eV with the supercell's settings. These values leave out spin–orbit coupling, which widens the ground state's gap by 0.03 eV. Unless it is said below, a deep level stays put while those edges move, so its depth changes by that edge's shift.", "At a charge of −1, it has 2 Au at 2.00 Å and 2 Ag at 2.10 to 2.15 Å, where O had 2 Au at 2.01 Å and 1 Ag at 2.15 Å, and one Ag atom has moved 0.8 Å towards the defect's site. At a charge of 0, with one unpaired electron and 47% of the atoms' spin on one N, it has 2 Au at 1.99 Å and 2 Ag at 2.11 to 2.21 Å, where O had 2 Au at 2.01 Å and 1 Ag at 2.15 Å, and one Ag atom has moved 0.7 Å towards the defect's site.", "By these energies the crystal can't form from O₂ at 1000 K and 1 bar (−1.10 eV for O), so the growth that needs the least of that gas is taken, whether or not it is the best.", "At a charge of −1 the defect can capture a hole from the valence-band top, which frees 1.36 eV. The atoms then move, by 2.3 amu^½ Å in mass-weighted distance, and give 0.15 eV to phonons, so the emission peaks at 1.21 eV. Of that relaxation, 0.06 eV is the correction for the cell's size, mostly for the ions' polarisation beyond it. The motion and its forces are only those within the cell. By the forces that set off that motion, the phonons' mean energy is 36 meV, and so the Huang–Rhys factor is 4.0. That makes the band 0.17 eV wide at half its height in the cold, and 0.22 eV at 300 K. The two states' parabolas cross 2.5 eV up, which is the classical barrier to capture without light. Any error in HSE06's gap passes into these energies. Stiff modes rule the phonons' mean energy, so the Huang–Rhys factor is a lower bound. In our tests in GaN, this method's emission peaks were 0.15 to 0.9 eV too low.", "With the Fermi level at the valence-band top, the formation energy is 4.74 eV at a charge of +1. By these runs that charge is never stable, and in a larger cell the defect may not keep it.", "The remaining notes are on the crystal's structure and ground state.", "Only estimates put some other structures of this formula higher, so one may still be lower. They rest partly on a stored DFT result in VASP's r²SCAN, shifted by a fit to the scale of our DFT code's r²SCAN, and partly on a structure that a learned potential relaxed, and DFT didn't."]}, "run_times": {"this_property": ["Our DFT code, r²SCAN single point (8 atoms, 90 k-points): 6 s on 4 vCPUs (AMD EPYC).", "Our DFT code, HSE06 single point with band energies (8 atoms, 147 k-points, bands at 3 k-points): 68 s on 16 vCPUs (AMD EPYC).", "Our DFT code, r²SCAN single point with band energies (8 atoms, 160 k-points, bands at 4 k-points): 8 s on 4 vCPUs (AMD EPYC).", "Our DFT code, r²SCAN DFPT Γ-point phonons, permittivity and Born charges with their ground state (8 atoms, 210 k-points, further k-points of its own for the field's response): 49 s on 16 vCPUs (AMD EPYC).", "pydefect, finite-size charge corrections, 19 runs: 2 to 4 s each on 4 vCPUs (AMD EPYC), summing to 53 s.", "Its runs, timed or not, include those on the perfect crystal, and any on an element, but not those behind its hull of competing phases."]}}